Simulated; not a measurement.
{"fragment": "SiHI", "formula": "SiHI", "face": "C54-TiSi₂(111)", "about": "Part of a network of reactions for the thermal atomic layer deposition of TiSi2 on itself. The slab was cut from the crystal at rev-vdW-DF2's lattice (a = 4.805, b = 8.267, c = 8.541 Å), and is 6.9 Å thick, with its lowest 42% of atoms held and Si outermost. In rev-vdW-DF2 it had the lowest surface energy of 26 endings of 9 low-index faces that aren't polar, each in its smallest cell, at chemical potentials midway between those of the film's equilibria with its two neighbouring solids. In rev-vdW-DF2's tests of this slab with Cl, CO and an adatom, a finer k-mesh than the energies' moved an energy of adsorption by up to 0.01 eV (1.1%), a wider cell (where the site was the same) by 0.006 eV (0.5%), and more held layers by 0.04 eV (3.5%), where the percentages are of those energies' mean size. The film is taken to be this form of the crystal, though it may grow in another, or be amorphous.", "method": "Plane-wave PAW DFT. rev-vdW-DF2 made the structures and vibrations, from starts that learned potentials proposed, and r²SCAN+rVV10, optB88-vdW and RPBE are single points on those structures. optB88-vdW is close kin to rev-vdW-DF2, so their agreement shows little, and RPBE has no dispersion, so it binds large fragments too weakly. A star marks what is adsorbed. Each fragment is alone in its cell on a clean face, where a film that grows is crowded and rough. Energies are electronic, with no zero-point energy unless they say so. The slab is Ti24Si48, with its lowest 30 atoms held, in a cell of 1.36 nm² by 22.5 Å, with a dipole correction. Its k-mesh is 2×2 shifted for structures and 3×3 for energies, which are extrapolated from a Gaussian smearing of 0.2 eV. Each energy had a search for lower electronic states. rev-vdW-DF2's also tested for a magnet, and the other methods have spin only where it found one. Free molecules and solids were relaxed in rev-vdW-DF2 too, in cells and meshes of their own, and each method has one cutoff for them and the slab. Atoms count as bonded within 1.22 times the sum of their covalent radii plus 0.1 Å, and hollows of different stacking aren't told apart. Wavenumbers are with the slab held still, so by the reduced mass the stretch of a bond to one of its atoms is too low, by up to about half where that atom is much the lighter.", "search": "The learned potential PET-MAD relaxed 40 starts, which were made by docking it at random sites. It then tried 16 changes to the lowest. Another learned potential relaxed 48 more starts. DFT relaxed 5 of the proposed structures.", "known_errors": ["Against 9 binding energies of H, O and small molecules on Ru, Rh and Ir, derived from measurements, the mean absolute error was 0.33 eV (29% of the mean size) in rev-vdW-DF2, 0.49 (43%) in r²SCAN+rVV10, 0.33 (29%) in optB88-vdW and 0.29 (25%) in RPBE. In rev-vdW-DF2, all of them were too strong. RPBE's error is mostly that of NH₃ and two alkanes, which it binds too weakly or not at all. In rev-vdW-DF2, 7 differences between them of over 0.2 eV (0.61 on average) were 25% off, and 100% had the right sign. So rev-vdW-DF2 missed our pass mark (0.2 eV and 25%, with differences under 50% off and 85% right in sign). Trends between faces are barely tested. No measured case had a halogen, a precursor or a large ligand, or was on Mo or a compound.", "A random 75 early fragments were searched again, about three times as hard and from another seed. In rev-vdW-DF2 that found a state over 0.1 eV lower (3% of a mean formation energy) in 6 of them, by at most 0.8 eV. The larger ones among them had had about 50 to 65 starts on PET-MAD, where later ones have 112."], "first_starts_that_became_something_else_on_PET-MAD": {"SiH* + I*": 10}, "formation_energy_eV": {"reaction": "SiH4(g) + HI(g) → SiHI* + 2 H2(g)", "rev-vdW-DF2": -1.39, "r²SCAN+rVV10": -1.39, "optB88-vdW": -1.34, "RPBE": -0.82, "range": "0.57 eV, 46% of their mean size (0.05 eV without RPBE)", "signs": "agree"}, "in_rev-vdW-DF2": {"bonded": "Si to 2 Si and 1 Ti", "bonds_to_the_slab_Å": {"Si1–Si(s)": [2.52, 2.56], "Si1–Ti(s)": [2.52]}, "own_bonds_Å": {"Si1–H2": 1.5, "Si1–I3": 2.52}, "bader_charge_e": -0.21, "bader_charges_e": {"Si1": 0.86, "H2": -0.61, "I3": -0.46}, "work_function_eV": {"clean": 4.68, "with_it": 4.82}, "d_band_centre_of_the_bonded_atoms_when_clean_eV": 1.13, "largest_move_of_a_slab_atom_Å": 0.05, "wavenumbers_cm-1": "13 25 69 193 219 355 454 712 2096", "poses_and_their_eV_above_it_on_the_structures_mesh": [["Si to 2 Si and 1 Ti", 0.0], ["Si to 2 Si and 1 Ti", 0.09], ["Si to 1 Si and 1 Ti", 0.19], ["Si to 2 Si and 2 Ti; H to 1 Ti", 0.38]], "structure_Å": "Si1 0.00 0.00 1.28; H2 -0.01 -1.36 1.92; I3 0.60 1.48 3.22; Ti(s) -0.42 0.99 -1.01; Si(s) 1.52 -0.55 -0.65; Si(s) -2.11 -0.70 -0.01"}, "run_times": ["a search for a fragment's poses with the learned potential PET-MAD (75 atoms): 90 s on 16 vCPUs (AMD EPYC).", "relaxations with a learned potential, and not DFT (75 atoms): 4 s on one shared H100.", "rev-vdW-DF2 relaxation of a slab, 6 runs (72 to 75 atoms): 25 to 116 s each on 16 vCPUs (AMD EPYC).", "rev-vdW-DF2 single point on a slab, with a search for lower electronic states, 3 runs (72 to 75 atoms): 15 to 314 s each on 16 vCPUs (AMD EPYC).", "r²SCAN+rVV10 single point on a slab, with a search for lower electronic states, 2 runs (72 to 75 atoms): 68 to 134 s each on 16 vCPUs (AMD EPYC).", "optB88-vdW single point on a slab, with a search for lower electronic states, 2 runs (72 to 75 atoms): 23 to 51 s each on 16 vCPUs (AMD EPYC).", "RPBE single point on a slab, with a search for lower electronic states, 2 runs (72 to 75 atoms): 31 to 47 s each on 16 vCPUs (AMD EPYC).", "rev-vdW-DF2 force constants of an adsorbate by finite differences in the DFT code (75 atoms): 252 s on 16 vCPUs (AMD EPYC)."]}